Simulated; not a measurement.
{"formula": "Cu2ZnSnS4", "space_group": "I-4", "property": "the gap, split-off energies, and Rashba and valley splittings of an insulator", "method": {"name": "a study of the band edges with spin–orbit coupling, starting from the crystal as relaxed in r²SCAN", "program": "dft", "settings": {"functional": "r2SCAN"}, "run_in": "r²SCAN with spin–orbit coupling", "as_run": ["The DFT code calculated the crystal again in r²SCAN with spin–orbit coupling, self-consistently and with no atom moved."], "in_general": "The DFT code finds the band edges self-consistently with spin–orbit coupling, on the ground state's structure. A Rashba or other linear coefficient is half the slope at which the spins' branches part, from where time reversal joins them. In r²SCAN, split-off energies lie typically 5% under the measurements in Carrier and Wei (arXiv:cond-mat/0403409). One giant Rashba splitting matches Sakano's photoemission (arXiv:1205.3005). The gaps are too narrow. The DFT code gives the levels and spins. Our own scripts take their differences and slopes, and take the crystal field out of a split-off energy by Hopfield's model."}, "notes": ["The DFT code calculated the crystal again in r²SCAN with spin–orbit coupling, self-consistently and with no atom moved."], "structure": {"cell": {"a": 5.414, "c": 10.823}, "sites": [["Cu", "2a", 0, 0, 0], ["Cu", "2c", 0, 0.5, 0.25], ["Zn", "2b", 0, 0, 0.5], ["Sn", "2d", 0, 0.5, 0.75], ["S", "8g", 0.2422, 0.2642, 0.3791]], "relaxed_in": "r²SCAN", "starting_structure": "a measured one from the Crystallography Open Database"}, "values": {"band_gap_with_spin–orbit_coupling_in_r²SCAN_in_eV": 0.47, "split-off_energy_of_the_valence_edge_in_r²SCAN_in_eV": null, "spin_splitting_at_the_valence_edge_in_r²SCAN_in_meV": 0, "linear_coefficient_of_the_valence_edge's_spin_splitting_in_r²SCAN_in_eV_Å": 0.03, "share_of_Rashba's_pattern_in_the_valence_edge's_spins_in_r²SCAN_in_%": 0, "share_of_the_valence_edge's_spins_on_one_axis_in_r²SCAN_in_%": null, "overall_share_of_the_valence_edge's_spins_on_one_axis_in_r²SCAN_in_%": null, "split-off_energy_of_the_conduction_edge_in_r²SCAN_in_eV": null, "spin_splitting_at_the_conduction_edge_in_r²SCAN_in_meV": 0, "linear_coefficient_of_the_conduction_edge's_spin_splitting_in_r²SCAN_in_eV_Å": 0.07, "share_of_Rashba's_pattern_in_the_conduction_edge's_spins_in_r²SCAN_in_%": 0, "share_of_the_conduction_edge's_spins_on_one_axis_in_r²SCAN_in_%": 50, "overall_share_of_the_conduction_edge's_spins_on_one_axis_in_r²SCAN_in_%": 50, "valley_splitting_of_the_valence_edge_in_r²SCAN_in_meV": 0}, "notes_on_the_results": {"notes": ["Band gap with the coupling: 0.47 eV, direct, at Γ, against 0.48 eV without it.", "Without the coupling, the valence edge at Γ has three levels within 67 meV. With it, the second pair of levels there lies 69 meV lower than the first, and the third 93 meV lower. The closest fit to one threefold level has a split-off energy of 50 meV, with the reverse of the coupling's sign in p orbitals. That doesn't count as a value, since unrelated levels can fit so small an energy by chance.", "Without the coupling, the conduction edge isn't a threefold level that lies clear of the other bands, so it gets no split-off energy.", "Spins at the valence edge: the band's two branches lie within 1 meV of each other. Near Γ they have no splitting that is linear in k, or one with a coefficient under 0.05 eV Å.", "Spins at the conduction edge: the band's two branches lie within 1 meV of each other. Near Γ they part by 2αk, with a linear coefficient α of 0.07 eV Å across [0 0 1] and next to nothing along it. The spins turn the opposite way to k as k goes round the point, in Dresselhaus's pattern. Their component along any one axis makes up at most 50% of their squared length, with each direction of k weighted by its splitting squared. By the same measure, Rashba's pattern makes up 0%."]}, "run_times": {"this_calculation": ["r²SCAN+SOC single point with band energies (8 atoms, 5×5×5 k-mesh, with a search for the band edges over many further k-points): 20 s on 16 vCPUs (Intel Xeon)."]}}